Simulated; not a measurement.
{"formula": "SrNi3Ge2", "space_group": "P6_3/mmc", "property": "surface energy and work function", "of": {"face": "(1 0 -1 1)", "terminations": ["Ni, with SrNi (out of SrNiGe) at 0.87 Å and Ge at 1.45 Å beneath it as cut", "Ge (out of SrNiGe), with Ni at 0.56 Å and Ni at 1.20 Å beneath it as cut"]}, "method": {"name": "r²SCAN on a slab", "program": "dft", "known_error": "In our r²SCAN tests, work functions were 0.2 eV too low on average and up to 0.7 (37 faces of 16 crystals), and five elements' mean surface energies within 21% of measurement; compounds' are untested."}, "notes": ["Those differ slightly, which adds to the error of any difference between the runs, and can by itself fail a check.", "The slab has no spin, so any moment that Ni would take up at the face is left out.", "The surface stress is rough: in our test on one face of a metal, it went from 0.8 to 1.9 N/m with the mesh and the thickness.", "The cut isn't flat, but goes round some atoms.", "The slab's two sides differ, so its energy and stress are their means, and any pair of numbers is in the order of the terminations.", "The slab is bare and stoichiometric. A learned potential (PET-OMat) chose its cut and starting positions, from which r²SCAN relaxed it, with its middle held. A reconstruction may have been missed, and no other thickness was tried."], "structure": {"cell": {"a": 4.019, "c": 14.213}, "sites": [["Sr", "2b", 0, 0, 0.25], ["Ni", "2a", 0, 0, 0], ["Ni", "4f", "1/3", "2/3", 0.0716], ["Ge", "4f", "1/3", "2/3", 0.5945]], "relaxed_in": "r²SCAN", "starting_structure": "a calculated one from the Materials Project", "slab": {"atoms": 48, "thickness_A": 13.5, "surface_cell": {"a": 4.02, "b": 14.77, "gamma": 82.2}}}, "values": {"mean_surface_energy_J_per_m2": 1.49, "work_function_eV": [3.23, 3.99], "mean_tensile_surface_stress_averaged_over_directions_N_per_m": 0.6, "outer_atoms_move_out_from_slab_middle_A": [{"Ni": -0.35}, {"Ge": -0.08}]}, "ground_state": {"method": "r²SCAN", "program": "dft", "energy_above_hull_meV_per_atom": 4, "magnetic_order": "none"}, "notes_on_the_results": {"notes": ["The cut breaks 17.0 Ni–Ge (2.34 to 2.68 Å), 11.9 Sr–Ni (3.44 Å), 10.2 Ni–Ni (2.53 Å), 8.5 Sr–Ge (3.20 Å) and 6.8 Sr–Sr (4.02 Å) bonds per nm², for the two new faces together.", "Another cut of this face gives 1.51 J/m²."]}, "run_times": {"this_property": ["The learned potential PET-OMat, first guess at the structure, which DFT may not use (12 atoms): 8 s on 4 vCPUs (Intel Xeon).", "The learned potential PET-OMat, screening and relaxations of candidate slabs, 4 runs: from 17 s (at most 130 atoms) to 3.7 min (at most 112 atoms, 13 faces) on 16 vCPUs, summing to 6.4 min.", "r²SCAN relaxation in a fixed cell, 2 runs (cell with vacuum, 5 steps): 21 s (12 atoms, 81 k-points) and 10 min (24 atoms, 54 k-points) on 4 vCPUs (AMD EPYC).", "r²SCAN single point, 3 runs: from 33 s (12 atoms, 980 k-points) to 2.8 min (24 atoms, 560 k-points) on 4 vCPUs (Intel Xeon), summing to 4.0 min.", "r²SCAN single point (24 atoms, 112 k-points, cell with vacuum): 14 min on 4 vCPUs (Intel Xeon 6975P-C).", "r²SCAN relaxation in a fixed cell, 4 runs (cell with vacuum, 5 steps): from 55 s (36 atoms, 27 k-points) to 5.0 min (96 atoms, 15 k-points) on 16 vCPUs, summing to 8.9 min.", "r²SCAN single point, 7 runs: from 21 s (12 atoms, 1,064 k-points) to 6.1 min (96 atoms, 28 k-points, cell with vacuum) on 16 vCPUs, summing to 14 min.", "Together these used 9.8 vCPU-hours.", "These runs were for 6 cuts of its faces together."]}}